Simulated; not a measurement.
{"property": "adsorption energy", "adsorbate": "Pt(PF3)4", "adsorbate_name": "tetrakis(trifluorophosphine)platinum", "adsorbate_formula": "F12P4Pt", "surface": "bare Cu(111)", "series": ["Adsorption of compounds of Pt on bare Cu(111), changing the ligands", "Adsorption of Pt(PF3)4 on the metals, nitrides and oxides that meet in selective deposition, changing the surface"], "definition": "The energy of the slab with one adsorbate, less those of the relaxed clean slab and the free adsorbate, so that a negative one means binding. It has no zero-point, thermal or spin–orbit term.", "method": "Plane-wave PAW DFT, with a dipole correction and Gaussian smearing of 0.2 eV, extrapolated to none. r²SCAN+rVV10 relaxed the slabs at a cutoff of 570 eV with a shifted 2×2 mesh, and their energies are single points with a shifted 4×4 mesh. rev-vdW-DF2 and vdW-DF2 each relaxed the lowest structure and its references again, with no search of its own (so a looser form may be lower in it) and with the slab scaled to its own lattice, at 510 eV (570 for vdW-DF2). The free adsorbate is in a box, at Γ with 0.01 eV of smearing, relaxed from a conformer that the learned potential OrbMol chose. The DFT code's cutoffs are the middle of a smooth edge, and its single points have its search for lower electronic states. The slab's runs have no spin.", "slab": "The slab was cut from the bulk crystal, with 4 atomic layers. The lowest 2 are held at the bulk's places. Its cell has 64 Cu, and one adsorbate on one side, which is 1.14 per nm².", "search": "The learned potential PET-MAD with D3 and another learned potential proposed poses from 240 starts and 48 further moves. DFT took a few steps in 11 trials, and went on to relax 5. The search was for the whole molecule, and didn't look for its reactions, whose products may lie much lower. Starts were put in contact, so a barrier may lie between the gas and a structure here.", "known_errors": "Against 16 measured energies of NH₃ and small organic molecules on Cu, Ag, Au and Pt, r²SCAN+rVV10 failed our check. It missed them by 0.22 eV on average (31% of their mean), always binding too strongly, and changes between like cases by 0.22 eV (42%). The other methods' errors in the energies were 11% in rev-vdW-DF2, 34% in vdW-DF2 and 55% in RPBE (4 cases). None of those adsorbates had F or P or Pt. Against the RPA on its own structures, on Cu, Ru, Mo and TiN, r²SCAN+rVV10 bound molecules more strongly by 0.42 eV on average (44%, in 38 cases), and atoms and radicals by 0.45 eV (12%, in 17). rev-vdW-DF2 did so by 21% and 13%. In 70 random cases, two searches that were at least as thorough as this one differed by over 0.05 eV in five (by up to 1.2 eV, or about 50%), and in a sixth only one of them found a minimum with the molecule whole. So a lower structure is missed in a few per cent or more. In 25 cases, 1.3 to 2 times the area moved the energy by 0.02 eV on average (1%), and 0.19 at most. On ten metallic faces two more held layers moved CO's and O's energies by 0.06 eV on average (2%), and by 0.13 at most.", "adsorption_energy_eV": {"r²SCAN+rVV10": -0.96, "rev-vdW-DF2": -0.39, "vdW-DF2": null}, "why_null": {"vdW-DF2": "It didn't keep this form in that functional. It is split into F8P3Pt (bonded to the surface's Cu), F3P (with no bond to the surface) and F (bonded to the surface's Cu). Within the adsorbate 1 P–Pt and 1 P–F bonds opened."}, "agreement": "The 2 functionals agree on the sign. They span 0.57 eV, or 59% of r²SCAN+rVV10's value.", "lower_product_from_another_start": {"about": "So in r²SCAN+rVV10 the whole adsorbate is at best metastable. The barrier to this wasn't calculated and may be high, and other products may lie lower.", "binding": "It is split into F11P4Pt (bonded to the surface's Cu) and F (bonded to the surface's Cu). Within the adsorbate 1 P–F bond opened.", "energy_from_the_same_zero_eV": {"r²SCAN+rVV10": -1.28, "rev-vdW-DF2": -0.61, "vdW-DF2": -0.06}}, "log10_of_the_desorption_rate_per_s": {"about": "Only an estimate, which takes the binding energy for the barrier. Its prefactor of 1e16 per second is assumed, and could be off by two or three powers of ten. Each 0.1 eV of error in the energy is about another, and r²SCAN+rVV10 mostly binds too strongly, so the true rate is probably higher, and may lie outside the range. A reaction may come first.", "150 °C": {"r²SCAN+rVV10": 5, "range_over_the_functionals": [5, 11]}, "300 °C": {"r²SCAN+rVV10": 8, "range_over_the_functionals": [8, 13]}}, "in_r²SCAN+rVV10": {"geometry": {"about": "A bond here is a distance within 0.4 Å of the sum of two covalent radii, or 0.3 Å with H.", "binding": "1 of its P is bonded to 2 Cu of the surface; its Pt is bonded to 2 Cu of the surface; 2 of its F are each bonded to 1 Cu of the surface.", "bonds_to_the_surface": {"adsorbate P (which had bonds to 3 F and 1 Pt) to surface Cu": {"ang": [2.27, 2.4], "bond_index_ICOBI": [0.34, 0.19]}, "adsorbate Pt (which had bonds to 4 P) to surface Cu": {"ang": [2.73, 2.88], "bond_index_ICOBI": [0.1, 0.11]}, "adsorbate F (which had bonds to 1 P) to surface Cu": {"ang": [2.14, 2.16], "bond_index_ICOBI": [0.08, 0.07]}}, "height_of_its_lowest_P_over_the_outermost_Cu_ang": 1.98, "its_most_changed_bonds_free_and_adsorbed_ang": {"P–F": [[1.558, 1.811], [1.558, 1.79], [1.558, 1.588], [1.558, 1.547]], "P–Pt": [[2.223, 2.47], [2.223, 2.275], [2.223, 2.266], [2.223, 2.262]]}, "largest_move_in_the_slab_but_for_H_ang": {"Cu": 0.13}, "shortest_distance_to_its_periodic_images_ang": 3.8}, "parts_of_the_energy_eV": {"straining_the_slab": 0.1, "straining_the_adsorbate": 3.32, "between_its_periodic_images_without_the_slab": -0.08, "joining_the_two_in_those_shapes": -4.3}, "rVV10's_term_within_the_whole_eV": -1.09, "bader_charges_e": {"net_on_the_adsorbate's_atoms": -0.71, "at_its_closest_bonds_before_and_after": {"adsorbate P (which had bonds to 3 F and 1 Pt)": [2.59, 1.65], "adsorbate Pt (which had bonds to 4 P)": [-0.49, -0.37], "adsorbate F (which had bonds to 1 P)": [-0.82, -0.79], "surface Cu": [-0.03, 0.03]}}, "dipole_of_the_free_adsorbate_debye": 0.0, "work_function_clean_and_covered_eV": [4.93, 4.7], "d_band_centre_of_the_clean_site_from_the_fermi_level_eV": {"Cu": -2.6}, "other_relaxed_structures": [{"binding": "2 of its P are each bonded to 2 Cu of the surface; its Pt is bonded to 2 Cu of the surface; 4 of its F are each bonded to 1 Cu of the surface.", "closest_bonds": ["adsorbate P (which had bonds to 3 F and 1 Pt) to surface Cu, 2.34 Å", "adsorbate P (which had bonds to 3 F and 1 Pt) to surface Cu, 2.34 Å"], "energy_from_the_same_zero_eV": -0.95}, {"binding": "No atom of it is within bonding distance of the surface, and it has no ordinary hydrogen bond.", "energy_from_the_same_zero_eV": -0.73}], "structure": {"about": "In Å, from the slab's nearest atom, with z along the outward normal.", "cell_ang": [[10.07, 0.0, 0.0], [-5.035, 8.721, 0.0], [0.0, 0.0, 27.0]], "adsorbate": ["Pt -0.68 -3.04 2.58", "F 1.77 -2.48 4.59", "P 0.80 -1.70 3.65", "F 0.27 -0.66 4.66", "F 1.88 -0.82 2.95", "F -2.38 -0.37 3.38", "P -1.99 -1.03 1.99", "F -0.50 0.00 2.08", "F -3.54 -1.91 2.11", "F 0.09 -6.37 2.72", "P 0.55 -4.91 2.98", "F 0.65 -5.06 4.53", "F 2.08 -5.01 2.71", "F -3.21 -2.95 4.69", "P -2.49 -3.85 3.66", "F -3.74 -4.45 2.95", "F -2.18 -5.07 4.57"], "nearest_atoms_of_the_slab": ["Cu 0.00 0.00 0.00", "Cu -3.89 -2.26 0.01", "Cu -2.59 -0.04 0.04", "Cu -1.30 -2.26 0.04", "Cu 2.46 -4.41 -0.01", "Cu -0.05 -4.41 0.13", "Cu 1.20 -6.59 -0.04", "Cu -1.32 -6.60 -0.01", "Cu 2.48 -0.05 -0.02", "Cu -1.32 2.16 -0.03", "Cu -2.56 -4.42 0.01", "Cu 1.20 -2.25 0.05", "Cu -5.12 -0.04 -0.03", "Cu -5.11 -4.42 -0.02", "Cu 1.22 2.16 -0.02", "Cu -6.38 -2.24 -0.02"]}}, "as_the_other_functionals_relaxed_it": {"rev-vdW-DF2": {"lattice_longer_by_percent": 1.3, "bond_from_its_P_to_Cu_ang": 2.3}}, "orbital_levels_from_the_vacuum_eV": {"about": "An empty level within 1.2 eV of the vacuum is left out.", "r²SCAN+rVV10": {"free_adsorbate": {"highest_filled": -7.1, "lowest_empty": -1.21}}}, "runs_below": "They are those on the slab with its adsorbate, and any that ran out of memory. The references' had like inputs, and are left out with their warnings. The first steps were stopped after six on purpose, which the DFT code can call a failure.", "run_times": ["relaxations with a learned potential, and not DFT (81 atoms): 42 s on one shared H100.", "search for poses with the learned potential PET-MAD-S 1.6.0 and D3 (81 atoms): 1,167 s on 16 vCPUs (AMD EPYC).", "r²SCAN+rVV10 first steps from several poses in the DFT code, 4 runs (81 atoms): 226 to 1,123 s each on 8 vCPUs (AMD EPYC).", "r²SCAN+rVV10 relaxation, 3 runs (81 atoms): 223 to 451 s each on 8 vCPUs (AMD EPYC).", "r²SCAN+rVV10 single point, 4 runs (81 atoms): 323 to 496 s each on 16 vCPUs (AMD EPYC).", "rev-vdW-DF2 relaxation, 2 runs (81 atoms): 157 to 215 s each on 8 vCPUs (AMD EPYC).", "rev-vdW-DF2 single point, 2 runs (81 atoms): 119 to 121 s each on 16 vCPUs (AMD EPYC, Intel Xeon).", "vdW-DF2 relaxation, 2 runs (81 atoms): 572 to 2,185 s each on 8 vCPUs (AMD EPYC, Intel Xeon).", "vdW-DF2 single point, 2 runs (81 atoms): 125 to 131 s each on 16 vCPUs (AMD EPYC)."]}